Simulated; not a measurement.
{"formula": "SbP5O14", "space_group": "Pnma", "property": "point defect", "of": {"defect": "interstitial Li"}, "method": {"name": "HSE06 supercell at one k-point, with the atoms held where r²SCAN left them after a search in PBEsol, and corrected for its size", "program": "VASP 6.6.1, with our DFT code for the band gap and the permittivities, and pydefect 0.10.1 for the correction"}, "notes": ["Charges from +1 to −1 were calculated, in a supercell of 80 atoms whose images lie 8.7 Å apart. There, at one mean-value k-point, away from Γ, VASP relaxed seven defect structures with PBEsol, and then, with r²SCAN, the best at each charge that the defect held. A relaxation stops, often at its first step in the second functional, once it is predicted to gain under 4 meV more in the first or 8 meV in the second, and that gain is counted. One that runs out of steps may have up to 50 meV left. The size correction (after Kumagai and Oba) uses a static permittivity of 11 to 21 by axis.", "Only its likeliest places were calculated, so a lower one may have been missed. Only the nearest neighbours are listed, so longer bonds may be left out.", "The remaining notes are on the crystal's structure and ground state.", "The gap in r²SCAN is typically 20 to 30% too narrow, by our tests.", "With spin–orbit coupling a gap in r²SCAN is usually too narrow, so it needn't be nearer the real one than the gap without."], "caution": "Some of these results are doubtful; see the notes after them.", "structure": {"cell": {"a": 8.739, "b": 12.884, "c": 9.117}, "sites": [["Sb", "4c", 0.0207, 0.25, 0.083], ["P", "4c", 0.435, 0.25, 0.0056], ["P", "8d", 0.0029, 0.582, 0.2999], ["P", "8d", 0.248, 0.5652, 0.7721], ["O", "4c", 0.2768, 0.25, 0.9492], ["O", "4c", 0.4707, 0.25, 0.165], ["O", "8d", 0.0059, 0.6305, 0.156], ["O", "8d", 0.0296, 0.1536, 0.5641], ["O", "8d", 0.1248, 0.5026, 0.6755], ["O", "8d", 0.1511, 0.1161, 0.1617], ["O", "8d", 0.1559, 0.526, 0.3491], ["O", "8d", 0.1737, 0.6259, 0.8893]], "relaxed_in": "r²SCAN", "starting_structure": "a guess, made by putting other elements into another crystal's structure, and relaxing or resizing it with learned potentials"}, "values": {"host_band_gap_eV": 6.32, "stable_charges": [1, 0], "further_charges_may_be_stable": true, "transition_levels": [{"charges": "+1/0", "above_valence_band_eV": 5.1, "below_conduction_band_eV": 1.23}]}, "ground_state": {"method": "r²SCAN", "program": "our DFT code", "energy_above_hull_meV_per_atom": 0, "magnetic_order": "none"}, "notes_on_the_results": {"notes": ["VASP then ran HSE06 on three of the defect's structures and on the perfect cell, with the atoms held. Those are the states that were stable in r²SCAN or might become so, and the hybrid hasn't tested any other charge. The valence-band top is the perfect cell's highest level, moved by r²SCAN's step from its k-point to the true top, and the gap of 6.3 eV is HSE06's by our DFT code. These values leave out spin–orbit coupling, which narrows the ground state's gap by 0.14 eV.", "The study in r²SCAN has these doubts. A charge more negative than 0 would be unusual for this defect, and isn't counted. Whether a charge more negative than 0 is stable isn't known, since that turns on an energy that this method can't give. The hybrid ran only on its structures, so a level beside a charge of −1 isn't settled here either.", "As the Fermi level rises through the gap, the defect's charge seems to go from +1 to 0, then −1. (+1/0) lies 5.10 eV above the valence-band top and 1.23 eV below the conduction-band bottom. (0/−1) isn't settled, and came out 5.38 eV above the valence-band top and 0.95 eV below the conduction-band bottom.", "Counting from the valence-band top, the study from r²SCAN's energies, in the same gap, has (+1/0) at 5.06 eV; (0/−1) at 5.39 eV. Not all of that study's levels are settled.", "At a charge of +1, it has 5 O at 2.02 to 2.19 Å. At a charge of 0, with one unpaired electron and 79% of the atoms' spin on one Sb, it has 4 O at 1.91 to 2.11 Å. At a charge of −1, it has 3 O at 1.92 to 2.00 Å, and 2 O atoms have moved 1.4 to 1.6 Å off their sites.", "At a charge of −1 the defect has more electrons than its kind usually holds. The extra electrons may be trapped on the host's atoms beside it, and no run shows whether they would be lower if trapped far away.", "HSE06 often makes so wide a gap too narrow, by a few tenths of an eV or, in the widest, by over 2 eV, so levels may lie further from one edge or both than is given, and one just inside the true gap may be missed.", "The remaining notes are on the crystal's structure and ground state.", "The ground state's band edges weren't searched for again with spin–orbit coupling, so its gap with that may be too wide."], "on_the_method": {"known_error": "This sort of defect wasn't checked systematically, but donors' levels deeper than 0.1 eV were 0.3 eV from measured ones on average, and anion vacancies' 0.5 eV."}}, "run_times": {"this_property": ["Our DFT code, r²SCAN single point (80 atoms, 12 k-points): 10 s on 16 vCPUs (AMD EPYC).", "Our DFT code, HSE06 single point with band energies (80 atoms, 4 k-points, bands at 2 k-points): 5.6 min on 32 vCPUs (Intel Xeon).", "Our DFT code, r²SCAN single point with band energies (80 atoms, 24 k-points, bands at 4 k-points): 55 s on 16 vCPUs (Intel Xeon).", "Our DFT code, r²SCAN DFPT Γ-point phonons, permittivity and Born charges with their ground state (80 atoms, 12 k-points, further k-points of its own for the field's response): 4.3 min on 16 vCPUs (AMD EPYC).", "pydefect, finite-size charge corrections, 9 runs: 2 to 3 s each on 4 vCPUs (AMD EPYC), summing to 24 s.", "Its runs, timed or not, include those on the perfect crystal, and the semilocal search for the defect's structures."]}}